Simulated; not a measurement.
{"formula": "Ba9In4H", "space_group": "I4/m", "property": "orbital make-up of the electronic states", "method": {"name": "r²SCAN, with Löwdin's projections of the states", "program": "our DFT code", "known_error": "In our tests on 61 crystals, our DFT code and VASP agreed within 0.05 eV on a centre and 1 point on a share nine times in ten, but another choice of orbitals often changes a share by 10 to 60% of itself, and typically moves a centre by 0.1 eV, or by 0.3 for an early metal's d and 0.7 for a metal's p."}, "notes": ["Our DFT code projects the states on free atoms' orbitals, made orthogonal by Löwdin's method, and our own script averages over energy, so counts and shares are approximate.", "A shell's centre is the mean energy of the middle 80% of its filled states, over all its element's atoms, and its marks are the means around their 10% and 90% points. Its count includes its share of the bonds, so a formally empty shell has one too.", "Energies are from the Fermi level, and states are counted down to −12 eV, or −17 for Ba 5p, In 5s and In 5p. A shell may have gaps between its marks, so its centre is a mean and needn't be a level. Weight in a distant band can pull a mark far out, and the centre too.", "Densities of states are of both spins, and are converged to about 5%, except beside narrow peaks and in dips. Those at the Fermi level are averaged over about 0.1 eV, so beside a steep edge they take in its tail.", "The rest of the states lies in shells that aren't named, such as most elements' outer s, or in no orbital, as between the atoms. Most metals' empty p shells aren't projected on, so their neighbours' counts and shares take in part of that weight.", "The empty d shell of Ba is projected on for the shares, and not for the counts.", "The d shell of Ba is wide enough to take in part of the neighbours' states, so its weight at the Fermi level can be too high.", "These states are calculated without spin–orbit coupling, which would split Ba 5p and In 5p."], "caution": "The crystal's structure or ground state is in some doubt; see the notes after the results.", "structure": {"cell": {"a": 14.068, "c": 5.953}, "sites": [["Ba", "2a", 0, 0, 0], ["Ba", "8h", 0.1157, 0.3702, 0], ["Ba", "8h", 0.3172, 0.6079, 0], ["In", "8h", 0.0993, 0.7613, 0], ["H", "2b", 0, 0, 0.5]], "relaxed_in": "r²SCAN", "starting_structure": "a calculated one from the Materials Project"}, "values": {"filled_shells": {"Ba 5p": {"electrons_per_atom": 6.0, "centre_eV": -14.3, "lower_mark_eV": -14.6, "upper_mark_eV": -14.0}, "In 5s": {"electrons_per_atom": 1.7, "centre_eV": -4.78, "lower_mark_eV": -5.1, "upper_mark_eV": -4.1}, "In 5p": {"electrons_per_atom": 3.4, "centre_eV": -0.66, "lower_mark_eV": -2.6, "upper_mark_eV": -0.1}, "H 1s": {"electrons_per_atom": 1.6, "centre_eV": -3.97, "lower_mark_eV": -4.2, "upper_mark_eV": -3.3}}, "states_at_the_fermi_level_per_eV_per_atom": 1.18, "mean_states_per_eV_per_atom_in_ranges_from_the_fermi_level": {"−1.5 to 0 eV": 0.98, "−0.3 to 0 eV": 1.3, "0 to 0.3 eV": 0.68, "0 to 1.5 eV": 0.88}, "shares_at_the_fermi_level_percent": {"Ba 5d": 46, "In 5p": 45, "In 5s": 1, "the rest": 8}, "states_at_the_fermi_level_per_eV_per_atom_of_its_element": {"Ba 5d": 0.85, "In 5s": 0.027, "In 5p": 1.86, "H 1s": 0.015}}, "ground_state": {"method": "r²SCAN", "program": "our DFT code", "energy_above_hull_meV_per_atom": 3, "magnetic_order": "ferromagnetic", "kind_of_order_is_decided_in_this_method": false}, "notes_on_the_results": {"notes": ["Within 1.5 eV of the Fermi level the density of states, per eV and atom and averaged over about 0.1 eV, is highest (2.00) at +1.45 eV. Within 1.5 eV of the Fermi level it is lowest (0.14) at +0.40 eV.", "The remaining notes are on the crystal's structure and ground state.", "The magnetic order is undecided, since the lowest states are too close to rank with confidence. DFT often gives a metal weak moments that the real one lacks, so this one's may not be real."]}, "run_times": {"this_property": ["Our DFT code, r²SCAN single point with density of states, 6 runs (14 atoms, 12×12×12 k-mesh for the density of states, spin-polarised): from 5.8 min (7×7×7 k-mesh) to 21 min (10×10×10 k-mesh) on 16 vCPUs (AMD EPYC), summing to 58 min.", "Of these, the runs added for the analysis of the shells (methods run: r²SCAN) used 8.8 vCPU-hours.", "Of these, the runs added for the analysis of the Fermi level (methods run: r²SCAN) used 6.6 vCPU-hours.", "A calculation may also rest on runs that weren't added for it."]}}